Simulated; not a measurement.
{"material": "amorphous Si₆₆Y₃₄ oxynitride with 62% N", "family": "silicate glasses and oxynitrides", "design": {"base": "Si", "second": "Y", "second_percent": 34, "third": null, "third_percent": 0, "fourth": null, "fourth_percent": 0, "nitrogen": 62}, "nominal_atomic_percent": {"N": 36.13, "O": 22.15, "Si": 27.54, "Y": 14.18}, "method": "One cell of this glass, which learned potentials quenched from the melt and DFT then relaxed. One cell's values scatter about the glass's. Springs kept the hot anions from pairing. So fast a quench leaves more disorder than a real glass has, and the composition may really crystallise or unmix. VASP then calculated the cells in r²SCAN+rVV10 at one k-point, without spin. A cell counts as relaxed if no force is over 0.15 eV/Å. A learned potential proposes how the ions follow a strain or a field, and directions in which it slides are pinned. That can leave one cell's modulus a fifth too high. The moduli are Voigt's averages, an upper bound. Neighbours are counted within 1.32 times the cation's usual distance to its three nearest anions, and their means are over the cations. The mean bond length averages each kind of bond's median. The formation energy is from the elements' crystals and molecules, whose runs had their own cutoff and k-meshes, with no correction. The electrons' responses are plain r²SCAN's. The spectrum is of independent electrons on a finer mesh, with the empty bands raised by HSE06's shift. Tauc's line is fitted where α is 30,000 to 200,000 per cm, and no gap is given where it ends well below the cells' lowest transitions. The index is at 633 nm, from ε∞ in a finite field, with that spectrum's dispersion.", "check_against_measurements": {"summary": "Against measurements on dense films and bulk glasses of oxides and oxynitrides, this method's mean error, and its root-mean-square error in a change, were: density 1% low and 5% (45 cases); Young's modulus 18% low and 21% (29 cases); index 1% high and 3% (34 cases); dielectric constant κ 3% low and 37% (76 cases); Tauc gap 13% low and 23% (31 cases, and 1 with no value). Over amorphous materials of all sorts, they were 1% high and 2% for 50 bond lengths, and 1% high and 13% for 53 coordination numbers. No formation energy or thermal conductivity was compared.", "properties": {"density": {"bar": "met", "least_change_taken_as_resolved": "12%"}, "Young's modulus": {"bar": "missed, with an error in a change of 21% (23% among films), against a bar of 11% and 64% for predicting no change", "least_change_taken_as_resolved": "26%"}, "refractive index": {"bar": "missed, with an error in a change of 4.1% among films, against a bar of 3.5% and 19% for predicting no change", "least_change_taken_as_resolved": "7%"}, "dielectric constant κ": {"bar": "missed, with an error in a change of 37% (45% among films), against a bar of 15% and 90% for predicting no change", "least_change_taken_as_resolved": "45%"}, "Tauc gap": {"bar": "missed, with an error in a change of 23%, against a bar of 9% and 39% for predicting no change", "least_change_taken_as_resolved": "26%"}, "mean bond length": {"bar": "missed, with an error in a change of 2.7% among films, against a bar of 2% and 22% for predicting no change", "least_change_taken_as_resolved": "4%"}, "mean coordination number": {"bar": "missed, with an error in a change of 13% (15% among films), against a bar of 10% and 69% for predicting no change", "least_change_taken_as_resolved": "17%"}}}, "atoms_in_the_cell": {"N": 35, "O": 21, "Si": 27, "Y": 13}, "density_g_per_cm3": 3.75, "youngs_modulus_gpa": 133.433, "mean_coordination": 4.75, "mean_bond_length_angstrom": 1.996, "formation_energy_ev_per_atom": -2.039, "static_dielectric_constant": 11.82, "refractive_index": 1.995, "tauc_gap_ev": 4.355, "bulk_modulus_gpa": 112.129, "shear_modulus_gpa": 51.255, "electronic_dielectric_constant": 3.856, "hse06_gap_between_levels_at_gamma_ev": 4.051, "failures": [], "structure_from_the_learned_potential": {"cubic_cell_side_angstrom": 10.679, "positions_angstrom": {"N": [[7.634, 2.939, 8.564], [4.34, 9.468, 2.776], [9.585, 4.386, 3.732], [9.44, 0.18, 2.149], [5.999, 1.338, 2.668], [2.731, 2.258, 2.459], [9.869, 1.369, 7.353], [2.546, 3.92, 8.163], [4.367, 4.599, 2.484], [5.888, 2.528, 5.623], [7.15, 9.469, 2.321], [9.128, 7.874, 1.822], [6.139, 3.841, 0.117], [6.105, 10.542, 4.726], [10.164, 7.375, 9.597], [9.063, 1.159, 10.013], [7.271, 0.484, 7.536], [10.498, 9.168, 6.807], [9.259, 9.12, 4.394], [0.44, 9.938, 9.051], [0.701, 3.445, 5.874], [1.25, 2.168, 10.456], [8.22, 1.941, 4.163], [7.488, 7.794, 10.678], [1.801, 5.97, 6.418], [5.669, 9.032, 8.598], [0.345, 2.052, 3.56], [3.551, 3.173, 0.018], [2.51, 8.178, 1.219], [5.933, 0.959, 9.878], [1.661, 4.797, 3.619], [6.669, 6.75, 8.306], [10.402, 4.241, 8.059], [2.945, 0.165, 0.412], [8.47, 3.589, 6.261]], "O": [[4.264, 6.653, 7.277], [6.309, 4.772, 6.864], [5.206, 2.978, 8.209], [2.828, 8.68, 6.643], [8.399, 8.843, 8.364], [0.783, 7.449, 4.533], [1.19, 4.709, 10.473], [4.173, 5.76, 0.127], [9.04, 5.487, 0.404], [3.406, 6.737, 4.315], [2.412, 7.516, 8.784], [2.729, 0.81, 4.811], [7.065, 4.472, 4.001], [1.862, 0.658, 7.383], [8.88, 2.682, 1.64], [5.855, 8.176, 5.916], [3.533, 3.541, 4.818], [9.256, 7.022, 6.114], [4.432, 0.316, 7.522], [6.445, 6.721, 2.249], [1.682, 10.423, 2.654]], "Si": [[1.843, 1.163, 3.481], [0.378, 3.732, 4.151], [6.169, 2.609, 9.547], [3.077, 3.77, 3.246], [2.114, 3.541, 9.799], [2.67, 7.199, 7.225], [2.944, 9.715, 1.732], [7.088, 8.167, 9.137], [2.738, 1.837, 0.758], [1.872, 6.222, 4.647], [5.847, 0.119, 8.379], [9.11, 7.125, 0.22], [8.974, 9.363, 2.784], [10.208, 8.135, 5.378], [5.569, 7.691, 7.407], [10.005, 3.007, 6.857], [10.084, 8.686, 8.495], [8.448, 1.326, 8.459], [5.804, 10.343, 3.016], [7.336, 7.933, 1.673], [6.504, 1.534, 4.341], [1.241, 4.504, 7.187], [8.368, 3.635, 4.569], [9.437, 1.703, 2.945], [6.802, 3.158, 6.946], [4.591, 4.272, 0.818], [0.353, 0.089, 7.504]], "Y": [[9.897, 3.42, 10.256], [7.691, 4.641, 1.922], [0.221, 0.254, 0.342], [8.508, 5.601, 7.461], [4.023, 9.638, 5.118], [4.928, 5.095, 8.764], [4.16, 7.023, 2.191], [2.862, 9.899, 8.845], [3.448, 2.153, 6.605], [5.222, 4.879, 4.912], [7.455, 0.859, 0.941], [7.727, 9.587, 5.99], [1.527, 6.805, 10.566]]}}, "structure_relaxed_by_dft": {"cubic_cell_side_angstrom": 10.666, "positions_angstrom": {"N": [[7.629, 2.921, 8.545], [4.334, 9.462, 2.771], [9.582, 4.384, 3.729], [9.431, 0.188, 2.151], [6.001, 1.348, 2.668], [2.731, 2.259, 2.454], [9.868, 1.373, 7.348], [2.556, 3.947, 8.157], [4.375, 4.587, 2.484], [5.889, 2.532, 5.612], [7.14, 9.46, 2.312], [9.124, 7.873, 1.807], [6.147, 3.817, 0.126], [6.102, 10.531, 4.721], [10.142, 7.352, 9.573], [9.049, 1.139, 10.0], [7.27, 0.458, 7.522], [10.49, 9.148, 6.799], [9.235, 9.118, 4.388], [0.432, 9.917, 9.042], [0.708, 3.448, 5.871], [1.258, 2.157, 10.432], [8.213, 1.959, 4.158], [7.466, 7.77, 10.662], [1.772, 5.981, 6.404], [5.637, 9.017, 8.592], [0.35, 2.05, 3.562], [3.553, 3.173, 0.015], [2.513, 8.175, 1.203], [5.916, 0.952, 9.857], [1.664, 4.798, 3.607], [6.644, 6.738, 8.294], [10.4, 4.238, 8.06], [2.964, 0.172, 0.41], [8.467, 3.596, 6.263]], "O": [[4.239, 6.629, 7.25], [6.301, 4.775, 6.863], [5.201, 2.973, 8.193], [2.826, 8.68, 6.646], [8.38, 8.815, 8.352], [0.77, 7.445, 4.509], [1.188, 4.695, 10.475], [4.181, 5.752, 0.128], [9.024, 5.474, 0.413], [3.403, 6.733, 4.314], [2.4, 7.5, 8.779], [2.72, 0.807, 4.805], [7.065, 4.503, 4.017], [1.874, 0.663, 7.394], [8.882, 2.682, 1.634], [5.826, 8.153, 5.901], [3.53, 3.541, 4.817], [9.228, 7.019, 6.109], [4.434, 0.303, 7.484], [6.442, 6.708, 2.25], [1.679, 10.418, 2.636]], "Si": [[1.843, 1.165, 3.471], [0.388, 3.731, 4.149], [6.164, 2.601, 9.532], [3.079, 3.768, 3.24], [2.117, 3.538, 9.782], [2.651, 7.194, 7.214], [2.949, 9.712, 1.722], [7.061, 8.151, 9.127], [2.743, 1.837, 0.753], [1.862, 6.219, 4.632], [5.84, 0.115, 8.358], [9.093, 7.112, 0.212], [8.964, 9.357, 2.778], [10.188, 8.132, 5.364], [5.542, 7.672, 7.396], [10.001, 3.009, 6.854], [10.065, 8.669, 8.481], [8.442, 1.308, 8.434], [5.794, 10.338, 3.012], [7.329, 7.924, 1.669], [6.505, 1.535, 4.339], [1.242, 4.508, 7.182], [8.363, 3.646, 4.573], [9.429, 1.704, 2.948], [6.796, 3.157, 6.935], [4.601, 4.258, 0.822], [0.362, 0.086, 7.497]], "Y": [[9.889, 3.411, 10.253], [7.677, 4.626, 1.935], [0.221, 0.253, 0.346], [8.5, 5.601, 7.474], [4.018, 9.634, 5.123], [4.892, 5.085, 8.751], [4.16, 7.018, 2.187], [2.873, 9.882, 8.855], [3.454, 2.147, 6.585], [5.214, 4.891, 4.92], [7.437, 0.87, 0.933], [7.697, 9.53, 5.989], [1.521, 6.785, 10.56]]}}, "run_times": ["melt and quench on the learned potential PET-MAD-S 1.6 (with VASP's single points, to correct its pressure), 6 runs (96 to 103 atoms): 6,774 to 8,701 s each on 4 vCPUs (AMD EPYC).", "r²SCAN+rVV10 relaxation in VASP, 6 runs (96 to 103 atoms): 301 to 1,224 s each on 16 vCPUs (AMD EPYC, Intel Xeon).", "r²SCAN response to a field in VASP, 4 runs (96 to 103 atoms): 730 to 976 s each on 16 vCPUs (Intel Xeon).", "r²SCAN+rVV10 force constants in VASP, 4 runs (96 to 103 atoms): 496 to 525 s each on 16 vCPUs (AMD EPYC, Intel Xeon).", "r²SCAN+rVV10 elastic constants in VASP, 6 runs (96 to 103 atoms): 631 to 1,044 s each on 16 vCPUs (AMD EPYC, Intel Xeon).", "HSE06 levels in VASP, 4 runs (96 to 103 atoms): 169 to 204 s each on 16 vCPUs (AMD EPYC).", "r²SCAN optical spectrum in VASP, 4 runs (96 to 103 atoms): 430 to 540 s each on 16 vCPUs (AMD EPYC, Intel Xeon)."]}